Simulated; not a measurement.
{"material": "amorphous Nb₁O₁.₅₂N₀.₆₅ on 4H-SiC", "family": "amorphous insulators on GaN and silicon carbide", "design": {"channel": "4H-SiC", "host": "Nb", "guest": null, "share": 0.1, "nitrogen": 0.3}, "what": "one periodic stack of amorphous Nb₁O₁.₅₂N₀.₆₅ and 4H-SiC(0001), with two interfaces", "formula": "Nb31C120H24N23O55Si120", "method": "Quenched from the melt with the learned potential PET-MAD, and partly relaxed in r²SCAN with the channel's inner planes held. The barriers use this stack's line-up, HSE06 edges for the channel, and dielectric-dependent PBE0 edges for the vibrating glass. The channel is two mirrored halves, whose backs are capped with hydrogen and face each other across a gap.", "check_against_measurements": {"summary": "Barriers for holes were compared with 18 photoemission values from three groups, mostly of simple oxides on GaN. A change of insulator within one group's values was 0.63 eV off, against 1.03 eV for predicting no change, but among the metal oxides alone it was hardly better than predicting no change. Barriers for electrons failed the same check (1.6 eV off, no better than no change), and oxynitrides, the interface's own dipole and the other properties are unchecked.", "properties": {"barrier for holes": {"bar": "missed, with an error in a change of 0.63 eV, where 0.5 was allowed and predicting no change gives 1.03", "least_change_taken_as_resolved": "0.65 eV"}}, "failed": {"barrier for electrons": "an error in a change of 1.63 eV, against a bar of 0.50 and 1.60 for predicting no change"}}, "known_limit": "Against 12 measured cases on GaN and SiC, ten of this method's conduction edges were within about 0.8 eV, as often high as low. MgO's was about 3 eV too low, and that of an oxide of Al and Ti 1.5 eV too high. So a change in the barrier for electrons between insulators was no better than predicting none.", "caveats": ["By our own rule, a cell is partly crystallised if its cations' strongest Bragg peak is over half a perfect crystal's. Glassy ones have 0.15 to 0.4 of it, and some lie between.", "The hybrid's gaps of these glasses can miss those of real films by about 2 eV either way. Silica's is 9.9 eV against a measured 8.9 (Afanas'ev and Stesmans, 2000), and MgO's barriers on GaN are 2.3 eV for holes and 0.1 for electrons, against a measured 1.2 and 2.8 (Supardan and colleagues, 2019)."], "quench_ps": 13.8, "partly_crystallised": false, "strongest_bragg_peak_of_the_cations": 0.227, "barriers_ev": {"electrons": -0.5, "holes": 0.966}, "r2scan_gap_at_one_k_point_ev": 1.902, "largest_force_left_ev_angstrom": 0.777, "structure_from_learned_potential": {"lattice_angstrom": [[9.228, 5.328, 0.0], [-9.228, 5.328, 0.0], [0.0, 0.0, 49.349]], "sites_fractional": [["Si", 0.0022, 0.5028, 0.5541], ["Si", 0.1685, 0.8352, 0.5562], ["Si", 0.9981, 0.9995, 0.5555], ["Si", 0.1652, 0.3332, 0.5532], ["Si", 0.3327, 0.6727, 0.5571], ["Si", 0.331, 0.1686, 0.5556], ["Si", 0.4983, 0.5007, 0.5558], ["Si", 0.6662, 0.8345, 0.5545], ["Si", 0.5047, 0.0045, 0.5552], ["Si", 0.6682, 0.3359, 0.5571], ["Si", 0.8322, 0.6691, 0.5564], ["Si", 0.8392, 0.1722, 0.5537], ["C", 0.1679, 0.6696, 0.5426], ["C", 0.3354, 0.0031, 0.5435], ["C", 0.1651, 0.166, 0.542], ["C", 0.3332, 0.5045, 0.5433], ["C", 0.4992, 0.8351, 0.5429], ["C", 0.5006, 0.3342, 0.5432], ["C", 0.6658, 0.6665, 0.5426], ["C", 0.8331, 0.0018, 0.542], ["C", 0.6695, 0.1711, 0.5426], ["C", 0.8335, 0.5027, 0.5436], ["C", 0.0005, 0.8332, 0.5433], ["C", 0.0023, 0.3374, 0.5408], ["Si", 0.1671, 0.6673, 0.5044], ["Si", 0.3336, 0.0006, 0.5048], ["Si", 0.1662, 0.1661, 0.5041], ["Si", 0.3337, 0.5016, 0.5047], ["Si", 0.4994, 0.8333, 0.5045], ["Si", 0.5003, 0.3334, 0.5048], ["Si", 0.6665, 0.6663, 0.5045], ["Si", 0.8333, 0.0002, 0.5041], ["Si", 0.6668, 0.1676, 0.5044], ["Si", 0.833, 0.5006, 0.5047], ["Si", 0.9999, 0.8329, 0.5048], ["Si", 0.0003, 0.334, 0.5034], ["C", 0.1667, 0.5, 0.4916], ["C", 0.3333, 0.8333, 0.4916], ["C", 0.1667, 1.0, 0.4916], ["C", 0.3333, 0.3333, 0.4916], ["C", 0.5, 0.6667, 0.4916], ["C", 0.5, 0.1667, 0.4916], ["C", 0.6667, 0.5, 0.4916], ["C", 0.8333, 0.8333, 0.4916], ["C", 0.6667, 1.0, 0.4916], ["C", 0.8333, 0.3333, 0.4916], ["C", 0.0, 0.6667, 0.4916], ["C", 0.0, 0.1667, 0.4916], ["Si", 0.1667, 0.5, 0.4533], ["Si", 0.3333, 0.8333, 0.4533], ["Si", 0.1667, 1.0, 0.4533], ["Si", 0.3333, 0.3333, 0.4533], ["Si", 0.5, 0.6667, 0.4533], ["Si", 0.5, 0.1667, 0.4533], ["Si", 0.6667, 0.5, 0.4533], ["Si", 0.8333, 0.8333, 0.4533], ["Si", 0.6667, 1.0, 0.4533], ["Si", 0.8333, 0.3333, 0.4533], ["Si", 0.0, 0.6667, 0.4533], ["Si", 0.0, 0.1667, 0.4533], ["C", 0.1667, 0.6667, 0.4405], ["C", 0.3333, 0.0, 0.4405], ["C", 0.1667, 0.1667, 0.4405], ["C", 0.3333, 0.5, 0.4405], ["C", 0.5, 0.8333, 0.4405], ["C", 0.5, 0.3333, 0.4405], ["C", 0.6667, 0.6667, 0.4405], ["C", 0.8333, 0.0, 0.4405], ["C", 0.6667, 0.1667, 0.4405], ["C", 0.8333, 0.5, 0.4405], ["C", 0.0, 0.8333, 0.4405], ["C", 0.0, 0.3333, 0.4405], ["Si", 0.1667, 0.6667, 0.4022], ["Si", 0.3333, 0.0, 0.4022], ["Si", 0.1667, 0.1667, 0.4022], ["Si", 0.3333, 0.5, 0.4022], ["Si", 0.5, 0.8333, 0.4022], ["Si", 0.5, 0.3333, 0.4022], ["Si", 0.6667, 0.6667, 0.4022], ["Si", 0.8333, 0.0, 0.4022], ["Si", 0.6667, 0.1667, 0.4022], ["Si", 0.8333, 0.5, 0.4022], ["Si", 0.0, 0.8333, 0.4022], ["Si", 0.0, 0.3333, 0.4022], ["C", 1.0, 0.5, 0.3896], ["C", 0.1667, 0.8333, 0.3896], ["C", 0.0, 0.0, 0.3896], ["C", 0.1667, 0.3333, 0.3896], ["C", 0.3333, 0.6667, 0.3896], ["C", 0.3333, 0.1667, 0.3896], ["C", 0.5, 0.5, 0.3896], ["C", 0.6667, 0.8333, 0.3896], ["C", 0.5, 1.0, 0.3896], ["C", 0.6667, 0.3333, 0.3896], ["C", 0.8333, 0.6667, 0.3896], ["C", 0.8333, 0.1667, 0.3896], ["Si", 1.0, 0.5, 0.3512], ["Si", 0.1667, 0.8333, 0.3512], ["Si", 0.0, 0.0, 0.3512], ["Si", 0.1667, 0.3333, 0.3512], ["Si", 0.3333, 0.6667, 0.3512], ["Si", 0.3333, 0.1667, 0.3512], ["Si", 0.5, 0.5, 0.3512], ["Si", 0.6667, 0.8333, 0.3512], ["Si", 0.5, 1.0, 0.3512], ["Si", 0.6667, 0.3333, 0.3512], ["Si", 0.8333, 0.6667, 0.3512], ["Si", 0.8333, 0.1667, 0.3512], ["C", 0.1667, 0.6667, 0.3384], ["C", 0.3333, 0.0, 0.3384], ["C", 0.1667, 0.1667, 0.3384], ["C", 0.3333, 0.5, 0.3384], ["C", 0.5, 0.8333, 0.3384], ["C", 0.5, 0.3333, 0.3384], ["C", 0.6667, 0.6667, 0.3384], ["C", 0.8333, 0.0, 0.3384], ["C", 0.6667, 0.1667, 0.3384], ["C", 0.8333, 0.5, 0.3384], ["C", 0.0, 0.8333, 0.3384], ["C", 0.0, 0.3333, 0.3384], ["H", 0.1667, 0.6667, 0.3168], ["H", 0.3333, 0.0, 0.3168], ["H", 0.1667, 0.1667, 0.3168], ["H", 0.3333, 0.5, 0.3168], ["H", 0.5, 0.8333, 0.3168], ["H", 0.5, 0.3333, 0.3168], ["H", 0.6667, 0.6667, 0.3168], ["H", 0.8333, 0.0, 0.3168], ["H", 0.6667, 0.1667, 0.3168], ["H", 0.8333, 0.5, 0.3168], ["H", 0.0, 0.8333, 0.3168], ["H", 0.0, 0.3333, 0.3168], ["Si", 0.0008, 0.4969, 0.9985], ["Si", 0.1685, 0.8329, 0.0003], ["Si", 0.0021, 0.001, 0.0008], ["Si", 0.1691, 0.3334, 0.0003], ["Si", 0.3337, 0.6685, 0.9993], ["Si", 0.3354, 0.1689, 0.0006], ["Si", 0.4993, 0.5027, 0.9999], ["Si", 0.6681, 0.8351, 0.9999], ["Si", 0.5022, 0.0016, 0.0004], ["Si", 0.6663, 0.3322, 0.0001], ["Si", 0.8333, 0.6663, 0.9973], ["Si", 0.8328, 0.1651, 0.0003], ["C", 0.1663, 0.6652, 0.0124], ["C", 0.3349, 0.0015, 0.0126], ["C", 0.1686, 0.167, 0.0131], ["C", 0.3333, 0.502, 0.0127], ["C", 0.501, 0.8347, 0.0127], ["C", 0.5011, 0.3363, 0.0127], ["C", 0.6679, 0.6676, 0.0119], ["C", 0.8346, 0.9998, 0.0129], ["C", 0.6677, 0.1669, 0.0131], ["C", 0.8343, 0.5002, 0.0113], ["C", 0.0003, 0.8322, 0.0118], ["C", 0.0006, 0.3312, 0.0122], ["Si", 0.1664, 0.6661, 0.0507], ["Si", 0.3336, 0.0003, 0.0511], ["Si", 0.1671, 0.1668, 0.0513], ["Si", 0.3334, 0.5007, 0.051], ["Si", 0.5001, 0.8334, 0.0509], ["Si", 0.5003, 0.3342, 0.051], ["Si", 0.6671, 0.6667, 0.0506], ["Si", 0.8333, 0.9999, 0.0511], ["Si", 0.6669, 0.1667, 0.0512], ["Si", 0.8337, 0.5004, 0.0503], ["Si", 0.9996, 0.8325, 0.0506], ["Si", 0.0, 0.3331, 0.0507], ["C", 0.1667, 0.5, 0.0637], ["C", 0.3333, 0.8333, 0.0637], ["C", 0.1667, 1.0, 0.0637], ["C", 0.3333, 0.3333, 0.0637], ["C", 0.5, 0.6667, 0.0637], ["C", 0.5, 0.1667, 0.0637], ["C", 0.6667, 0.5, 0.0637], ["C", 0.8333, 0.8333, 0.0637], ["C", 0.6667, 1.0, 0.0637], ["C", 0.8333, 0.3333, 0.0637], ["C", 0.0, 0.6667, 0.0637], ["C", 0.0, 0.1667, 0.0637], ["Si", 0.1667, 0.5, 0.102], ["Si", 0.3333, 0.8333, 0.102], ["Si", 0.1667, 1.0, 0.102], ["Si", 0.3333, 0.3333, 0.102], ["Si", 0.5, 0.6667, 0.102], ["Si", 0.5, 0.1667, 0.102], ["Si", 0.6667, 0.5, 0.102], ["Si", 0.8333, 0.8333, 0.102], ["Si", 0.6667, 1.0, 0.102], ["Si", 0.8333, 0.3333, 0.102], ["Si", 0.0, 0.6667, 0.102], ["Si", 0.0, 0.1667, 0.102], ["C", 0.1667, 0.6667, 0.1148], ["C", 0.3333, 0.0, 0.1148], ["C", 0.1667, 0.1667, 0.1148], ["C", 0.3333, 0.5, 0.1148], ["C", 0.5, 0.8333, 0.1148], ["C", 0.5, 0.3333, 0.1148], ["C", 0.6667, 0.6667, 0.1148], ["C", 0.8333, 0.0, 0.1148], ["C", 0.6667, 0.1667, 0.1148], ["C", 0.8333, 0.5, 0.1148], ["C", 0.0, 0.8333, 0.1148], ["C", 0.0, 0.3333, 0.1148], ["Si", 0.1667, 0.6667, 0.1531], ["Si", 0.3333, 0.0, 0.1531], ["Si", 0.1667, 0.1667, 0.1531], ["Si", 0.3333, 0.5, 0.1531], ["Si", 0.5, 0.8333, 0.1531], ["Si", 0.5, 0.3333, 0.1531], ["Si", 0.6667, 0.6667, 0.1531], ["Si", 0.8333, 0.0, 0.1531], ["Si", 0.6667, 0.1667, 0.1531], ["Si", 0.8333, 0.5, 0.1531], ["Si", 0.0, 0.8333, 0.1531], ["Si", 0.0, 0.3333, 0.1531], ["C", 1.0, 0.5, 0.1657], ["C", 0.1667, 0.8333, 0.1657], ["C", 0.0, 0.0, 0.1657], ["C", 0.1667, 0.3333, 0.1657], ["C", 0.3333, 0.6667, 0.1657], ["C", 0.3333, 0.1667, 0.1657], ["C", 0.5, 0.5, 0.1657], ["C", 0.6667, 0.8333, 0.1657], ["C", 0.5, 1.0, 0.1657], ["C", 0.6667, 0.3333, 0.1657], ["C", 0.8333, 0.6667, 0.1657], ["C", 0.8333, 0.1667, 0.1657], ["Si", 1.0, 0.5, 0.2041], ["Si", 0.1667, 0.8333, 0.2041], ["Si", 0.0, 0.0, 0.2041], ["Si", 0.1667, 0.3333, 0.2041], ["Si", 0.3333, 0.6667, 0.2041], ["Si", 0.3333, 0.1667, 0.2041], ["Si", 0.5, 0.5, 0.2041], ["Si", 0.6667, 0.8333, 0.2041], ["Si", 0.5, 1.0, 0.2041], ["Si", 0.6667, 0.3333, 0.2041], ["Si", 0.8333, 0.6667, 0.2041], ["Si", 0.8333, 0.1667, 0.2041], ["C", 0.1667, 0.6667, 0.2169], ["C", 0.3333, 0.0, 0.2169], ["C", 0.1667, 0.1667, 0.2169], ["C", 0.3333, 0.5, 0.2169], ["C", 0.5, 0.8333, 0.2169], ["C", 0.5, 0.3333, 0.2169], ["C", 0.6667, 0.6667, 0.2169], ["C", 0.8333, 0.0, 0.2169], ["C", 0.6667, 0.1667, 0.2169], ["C", 0.8333, 0.5, 0.2169], ["C", 0.0, 0.8333, 0.2169], ["C", 0.0, 0.3333, 0.2169], ["H", 0.1667, 0.6667, 0.2385], ["H", 0.3333, 0.0, 0.2385], ["H", 0.1667, 0.1667, 0.2385], ["H", 0.3333, 0.5, 0.2385], ["H", 0.5, 0.8333, 0.2385], ["H", 0.5, 0.3333, 0.2385], ["H", 0.6667, 0.6667, 0.2385], ["H", 0.8333, 0.0, 0.2385], ["H", 0.6667, 0.1667, 0.2385], ["H", 0.8333, 0.5, 0.2385], ["H", 0.0, 0.8333, 0.2385], ["H", 0.0, 0.3333, 0.2385], ["O", 0.6483, 0.3105, 0.9673], ["O", 0.1654, 0.6782, 0.9183], ["O", 0.8906, 0.6923, 0.7574], ["Nb", 0.962, 0.776, 0.7219], ["Nb", 0.0167, 0.3595, 0.611], ["Nb", 0.6916, 0.1299, 0.6129], ["N", 0.4216, 0.8207, 0.6474], ["N", 0.6744, 0.3923, 0.7793], ["Nb", 0.519, 0.1809, 0.9399], ["Nb", 0.0284, 0.0489, 0.6735], ["Nb", 0.334, 0.3339, 0.6111], ["O", 0.2849, 0.9619, 0.6363], ["N", 0.3469, 0.6848, 0.9644], ["O", 0.91, 0.5629, 0.82], ["N", 0.4809, 0.4795, 0.5906], ["O", 0.8422, 0.6738, 0.8747], ["O", 0.0322, 0.3563, 0.9056], ["O", 0.327, 0.6914, 0.5905], ["N", 0.4161, 0.479, 0.6893], ["Nb", 0.2195, 0.365, 0.6746], ["Nb", 0.0058, 0.4922, 0.9278], ["N", 0.2018, 0.5399, 0.6846], ["N", 0.8943, 0.4095, 0.6922], ["Nb", 0.7482, 0.2867, 0.6697], ["Nb", 0.4025, 0.2645, 0.848], ["Nb", 0.6615, 0.4888, 0.6203], ["O", 0.528, 0.0155, 0.5885], ["N", 0.6602, 0.8372, 0.9646], ["O", 0.9908, 0.1959, 0.6721], ["O", 0.8187, 0.1475, 0.967], ["N", 0.1782, 0.1911, 0.9166], ["N", 0.4538, 0.1085, 0.7534], ["Nb", 0.3165, 0.3788, 0.7358], ["Nb", 0.7029, 0.018, 0.9387], ["Nb", 0.01, 0.021, 0.9297], ["O", 0.6806, 0.6591, 0.6331], ["O", 0.9643, 0.9397, 0.7072], ["N", 0.0601, 0.7283, 0.695], ["Nb", 0.2708, 0.785, 0.6194], ["Nb", 0.649, 0.1837, 0.8773], ["O", 0.5037, 0.0068, 0.9666], ["O", 0.0091, 0.0101, 0.9676], ["O", 0.1862, 0.8358, 0.9672], ["O", 0.1813, 0.8332, 0.589], ["N", 0.2187, 0.1762, 0.6578], ["O", 0.6696, 0.0878, 0.6823], ["O", 0.4827, 0.3137, 0.9227], ["O", 0.5858, 0.31, 0.6834], ["O", 0.5029, 0.8409, 0.9236], ["Nb", 0.3864, 0.6597, 0.7051], ["N", 0.0043, 0.4824, 0.9641], ["N", 0.8643, 0.2901, 0.6359], ["O", 0.5871, 0.7759, 0.6894], ["O", 0.3438, 0.4858, 0.9182], ["O", 0.1969, 0.3957, 0.6339], ["O", 0.4039, 0.2244, 0.8119], ["Nb", 0.0441, 0.5766, 0.6752], ["N", 0.843, 0.0199, 0.917], ["O", 0.2405, 0.2713, 0.8615], ["N", 0.3546, 0.5721, 0.7386], ["O", 0.3457, 0.1819, 0.9669], ["O", 0.7789, 0.4684, 0.6458], ["O", 0.4859, 0.5082, 0.9663], ["O", 0.9894, 0.8482, 0.917], ["Nb", 0.5142, 0.6859, 0.9434], ["O", 0.6668, 0.8276, 0.5874], ["O", 0.719, 0.9789, 0.6302], ["O", 0.1858, 0.3265, 0.9674], ["Nb", 0.3087, 0.8199, 0.941], ["O", 0.1491, 0.8927, 0.7403], ["O", 0.3594, 0.0024, 0.9249], ["O", 0.1127, 0.6285, 0.6358], ["O", 0.6738, 0.3391, 0.5905], ["O", 0.2951, 0.2924, 0.7691], ["Nb", 0.3801, 0.131, 0.6575], ["N", 0.8587, 0.1974, 0.5883], ["N", 0.4762, 0.3436, 0.6361], ["O", 0.4556, 0.143, 0.8663], ["O", 0.3145, 0.1766, 0.5886], ["O", 0.8159, 0.6691, 0.5901], ["O", 0.9213, 0.9182, 0.6469], ["O", 0.763, 0.3727, 0.8632], ["Nb", 0.475, 0.2676, 0.7724], ["O", 0.6913, 0.0722, 0.8597], ["O", 0.1565, 0.3248, 0.5864], ["N", 0.969, 0.9736, 0.5894], ["O", 0.7149, 0.6282, 0.8157], ["Nb", 0.2085, 0.3957, 0.8877], ["O", 0.1704, 0.2601, 0.71], ["Nb", 0.5867, 0.4674, 0.7015], ["Nb", 0.7712, 0.5473, 0.8486], ["Nb", 0.5983, 0.9084, 0.6634], ["O", 0.5726, 0.1552, 0.6392], ["O", 0.7634, 0.6335, 0.7067], ["Nb", 0.8168, 0.663, 0.9258], ["O", 0.5546, 0.4443, 0.8542], ["O", 0.8399, 0.4987, 0.9173], ["O", 0.2484, 0.5396, 0.8673], ["O", 0.0109, 0.4961, 0.5875], ["O", 0.3899, 0.8333, 0.7157], ["N", 0.5072, 0.3882, 0.7352], ["N", 0.3442, 0.0654, 0.6933], ["Nb", 0.8083, 0.5784, 0.7898], ["Nb", 0.3159, 0.3182, 0.941], ["N", 0.8289, 0.6668, 0.9624], ["Nb", 0.8207, 0.8479, 0.611], ["Nb", 0.3371, 0.9749, 0.7262], ["N", 0.6591, 0.1581, 0.9177], ["O", 0.6392, 0.6535, 0.9183]]}, "structure_after_r2scan": {"lattice_angstrom": [[9.228, 5.328, 0.0], [-9.228, 5.328, 0.0], [0.0, 0.0, 49.349]], "sites_fractional": [["Si", 0.9997, 0.5006, 0.5549], ["Si", 0.1664, 0.8322, 0.5558], ["Si", 0.9998, 0.0018, 0.555], ["Si", 0.164, 0.3313, 0.5535], ["Si", 0.3319, 0.669, 0.5556], ["Si", 0.331, 0.1691, 0.5553], ["Si", 0.4957, 0.5, 0.5571], ["Si", 0.6669, 0.8391, 0.5558], ["Si", 0.4995, 0.0012, 0.5545], ["Si", 0.6665, 0.3428, 0.5578], ["Si", 0.8315, 0.6709, 0.5568], ["Si", 0.8331, 0.1681, 0.5546], ["C", 0.1656, 0.6668, 0.5425], ["C", 0.3322, 0.0016, 0.5434], ["C", 0.1657, 0.1663, 0.5417], ["C", 0.3319, 0.5019, 0.5432], ["C", 0.4992, 0.8345, 0.5426], ["C", 0.499, 0.3355, 0.5433], ["C", 0.6641, 0.6686, 0.5441], ["C", 0.8332, 0.0021, 0.542], ["C", 0.6658, 0.1721, 0.5438], ["C", 0.8338, 0.5047, 0.5438], ["C", 0.9998, 0.8335, 0.5434], ["C", 0.9988, 0.3346, 0.5419], ["Si", 0.1663, 0.6665, 0.5043], ["Si", 0.333, 0.0004, 0.5046], ["Si", 0.1664, 0.1662, 0.504], ["Si", 0.3335, 0.5006, 0.5046], ["Si", 0.4999, 0.8331, 0.5043], ["Si", 0.5, 0.3338, 0.5049], ["Si", 0.6659, 0.6667, 0.505], ["Si", 0.8332, 0.0003, 0.5042], ["Si", 0.6665, 0.1682, 0.5048], ["Si", 0.8333, 0.501, 0.5049], ["Si", 0.9997, 0.8327, 0.5047], ["Si", 0.9996, 0.3333, 0.5039], ["C", 0.1667, 0.5, 0.4916], ["C", 0.3333, 0.8333, 0.4916], ["C", 0.1667, 1.0, 0.4916], ["C", 0.3333, 0.3333, 0.4916], ["C", 0.5, 0.6667, 0.4916], ["C", 0.5, 0.1667, 0.4916], ["C", 0.6667, 0.5, 0.4916], ["C", 0.8333, 0.8333, 0.4916], ["C", 0.6667, 1.0, 0.4916], ["C", 0.8333, 0.3333, 0.4916], ["C", 0.0, 0.6667, 0.4916], ["C", 0.0, 0.1667, 0.4916], ["Si", 0.1667, 0.5, 0.4533], ["Si", 0.3333, 0.8333, 0.4533], ["Si", 0.1667, 1.0, 0.4533], ["Si", 0.3333, 0.3333, 0.4533], ["Si", 0.5, 0.6667, 0.4533], ["Si", 0.5, 0.1667, 0.4533], ["Si", 0.6667, 0.5, 0.4533], ["Si", 0.8333, 0.8333, 0.4533], ["Si", 0.6667, 1.0, 0.4533], ["Si", 0.8333, 0.3333, 0.4533], ["Si", 0.0, 0.6667, 0.4533], ["Si", 0.0, 0.1667, 0.4533], ["C", 0.1667, 0.6667, 0.4405], ["C", 0.3333, 0.0, 0.4405], ["C", 0.1667, 0.1667, 0.4405], ["C", 0.3333, 0.5, 0.4405], ["C", 0.5, 0.8333, 0.4405], ["C", 0.5, 0.3333, 0.4405], ["C", 0.6667, 0.6667, 0.4405], ["C", 0.8333, 0.0, 0.4405], ["C", 0.6667, 0.1667, 0.4405], ["C", 0.8333, 0.5, 0.4405], ["C", 0.0, 0.8333, 0.4405], ["C", 0.0, 0.3333, 0.4405], ["Si", 0.1667, 0.6667, 0.4022], ["Si", 0.3333, 0.0, 0.4022], ["Si", 0.1667, 0.1667, 0.4022], ["Si", 0.3333, 0.5, 0.4022], ["Si", 0.5, 0.8333, 0.4022], ["Si", 0.5, 0.3333, 0.4022], ["Si", 0.6667, 0.6667, 0.4022], ["Si", 0.8333, 0.0, 0.4022], ["Si", 0.6667, 0.1667, 0.4022], ["Si", 0.8333, 0.5, 0.4022], ["Si", 0.0, 0.8333, 0.4022], ["Si", 0.0, 0.3333, 0.4022], ["C", 1.0, 0.5, 0.3896], ["C", 0.1667, 0.8333, 0.3896], ["C", 0.0, 0.0, 0.3896], ["C", 0.1667, 0.3333, 0.3896], ["C", 0.3333, 0.6667, 0.3896], ["C", 0.3333, 0.1667, 0.3896], ["C", 0.5, 0.5, 0.3896], ["C", 0.6667, 0.8333, 0.3896], ["C", 0.5, 1.0, 0.3896], ["C", 0.6667, 0.3333, 0.3896], ["C", 0.8333, 0.6667, 0.3896], ["C", 0.8333, 0.1667, 0.3896], ["Si", 1.0, 0.5, 0.3512], ["Si", 0.1667, 0.8333, 0.3512], ["Si", 0.0, 0.0, 0.3512], ["Si", 0.1667, 0.3333, 0.3512], ["Si", 0.3333, 0.6667, 0.3512], ["Si", 0.3333, 0.1667, 0.3512], ["Si", 0.5, 0.5, 0.3512], ["Si", 0.6667, 0.8333, 0.3512], ["Si", 0.5, 1.0, 0.3512], ["Si", 0.6667, 0.3333, 0.3512], ["Si", 0.8333, 0.6667, 0.3512], ["Si", 0.8333, 0.1667, 0.3512], ["C", 0.1667, 0.6667, 0.3384], ["C", 0.3333, 0.0, 0.3384], ["C", 0.1667, 0.1667, 0.3384], ["C", 0.3333, 0.5, 0.3384], ["C", 0.5, 0.8333, 0.3384], ["C", 0.5, 0.3333, 0.3384], ["C", 0.6667, 0.6667, 0.3384], ["C", 0.8333, 0.0, 0.3384], ["C", 0.6667, 0.1667, 0.3384], ["C", 0.8333, 0.5, 0.3384], ["C", 0.0, 0.8333, 0.3384], ["C", 0.0, 0.3333, 0.3384], ["H", 0.1667, 0.6667, 0.3168], ["H", 0.3333, 0.0, 0.3168], ["H", 0.1667, 0.1667, 0.3168], ["H", 0.3333, 0.5, 0.3168], ["H", 0.5, 0.8333, 0.3168], ["H", 0.5, 0.3333, 0.3168], ["H", 0.6667, 0.6667, 0.3168], ["H", 0.8333, 0.0, 0.3168], ["H", 0.6667, 0.1667, 0.3168], ["H", 0.8333, 0.5, 0.3168], ["H", 0.0, 0.8333, 0.3168], ["H", 0.0, 0.3333, 0.3168], ["Si", 0.0001, 0.4958, 0.9982], ["Si", 0.1677, 0.8315, 0.0006], ["Si", 0.0011, 0.9993, 0.0005], ["Si", 0.1682, 0.3319, 0.0005], ["Si", 0.3331, 0.667, 0.9996], ["Si", 0.3344, 0.1675, 0.0008], ["Si", 0.4981, 0.5012, 0.0001], ["Si", 0.6666, 0.8336, 0.0], ["Si", 0.501, 0.0002, 0.0007], ["Si", 0.6654, 0.3306, 0.0003], ["Si", 0.8324, 0.6642, 0.9981], ["Si", 0.8315, 0.1636, 0.0004], ["C", 0.1652, 0.6638, 0.0124], ["C", 0.334, 0.0003, 0.0127], ["C", 0.1672, 0.1652, 0.0131], ["C", 0.3324, 0.5004, 0.0129], ["C", 0.5002, 0.8337, 0.0129], ["C", 0.5005, 0.3351, 0.0127], ["C", 0.6669, 0.6663, 0.012], ["C", 0.834, 0.9986, 0.0127], ["C", 0.6669, 0.1657, 0.0133], ["C", 0.8336, 0.4982, 0.0115], ["C", 0.9998, 0.8314, 0.0119], ["C", 0.9997, 0.3303, 0.012], ["Si", 0.1661, 0.6656, 0.0507], ["Si", 0.3335, 0.0001, 0.0511], ["Si", 0.1668, 0.1663, 0.0512], ["Si", 0.3331, 0.5004, 0.051], ["Si", 0.4999, 0.8333, 0.051], ["Si", 0.5002, 0.334, 0.051], ["Si", 0.6667, 0.6665, 0.0506], ["Si", 0.8332, 0.9995, 0.051], ["Si", 0.6667, 0.1664, 0.0512], ["Si", 0.8336, 0.4998, 0.0503], ["Si", 0.9996, 0.8325, 0.0506], ["Si", 0.9999, 0.3329, 0.0507], ["C", 0.1667, 0.5, 0.0637], ["C", 0.3333, 0.8333, 0.0637], ["C", 0.1667, 1.0, 0.0637], ["C", 0.3333, 0.3333, 0.0637], ["C", 0.5, 0.6667, 0.0637], ["C", 0.5, 0.1667, 0.0637], ["C", 0.6667, 0.5, 0.0637], ["C", 0.8333, 0.8333, 0.0637], ["C", 0.6667, 1.0, 0.0637], ["C", 0.8333, 0.3333, 0.0637], ["C", 0.0, 0.6667, 0.0637], ["C", 0.0, 0.1667, 0.0637], ["Si", 0.1667, 0.5, 0.102], ["Si", 0.3333, 0.8333, 0.102], ["Si", 0.1667, 1.0, 0.102], ["Si", 0.3333, 0.3333, 0.102], ["Si", 0.5, 0.6667, 0.102], ["Si", 0.5, 0.1667, 0.102], ["Si", 0.6667, 0.5, 0.102], ["Si", 0.8333, 0.8333, 0.102], ["Si", 0.6667, 1.0, 0.102], ["Si", 0.8333, 0.3333, 0.102], ["Si", 0.0, 0.6667, 0.102], ["Si", 0.0, 0.1667, 0.102], ["C", 0.1667, 0.6667, 0.1148], ["C", 0.3333, 0.0, 0.1148], ["C", 0.1667, 0.1667, 0.1148], ["C", 0.3333, 0.5, 0.1148], ["C", 0.5, 0.8333, 0.1148], ["C", 0.5, 0.3333, 0.1148], ["C", 0.6667, 0.6667, 0.1148], ["C", 0.8333, 0.0, 0.1148], ["C", 0.6667, 0.1667, 0.1148], ["C", 0.8333, 0.5, 0.1148], ["C", 0.0, 0.8333, 0.1148], ["C", 0.0, 0.3333, 0.1148], ["Si", 0.1667, 0.6667, 0.1531], ["Si", 0.3333, 0.0, 0.1531], ["Si", 0.1667, 0.1667, 0.1531], ["Si", 0.3333, 0.5, 0.1531], ["Si", 0.5, 0.8333, 0.1531], ["Si", 0.5, 0.3333, 0.1531], ["Si", 0.6667, 0.6667, 0.1531], ["Si", 0.8333, 0.0, 0.1531], ["Si", 0.6667, 0.1667, 0.1531], ["Si", 0.8333, 0.5, 0.1531], ["Si", 0.0, 0.8333, 0.1531], ["Si", 0.0, 0.3333, 0.1531], ["C", 1.0, 0.5, 0.1657], ["C", 0.1667, 0.8333, 0.1657], ["C", 0.0, 0.0, 0.1657], ["C", 0.1667, 0.3333, 0.1657], ["C", 0.3333, 0.6667, 0.1657], ["C", 0.3333, 0.1667, 0.1657], ["C", 0.5, 0.5, 0.1657], ["C", 0.6667, 0.8333, 0.1657], ["C", 0.5, 1.0, 0.1657], ["C", 0.6667, 0.3333, 0.1657], ["C", 0.8333, 0.6667, 0.1657], ["C", 0.8333, 0.1667, 0.1657], ["Si", 1.0, 0.5, 0.2041], ["Si", 0.1667, 0.8333, 0.2041], ["Si", 0.0, 0.0, 0.2041], ["Si", 0.1667, 0.3333, 0.2041], ["Si", 0.3333, 0.6667, 0.2041], ["Si", 0.3333, 0.1667, 0.2041], ["Si", 0.5, 0.5, 0.2041], ["Si", 0.6667, 0.8333, 0.2041], ["Si", 0.5, 1.0, 0.2041], ["Si", 0.6667, 0.3333, 0.2041], ["Si", 0.8333, 0.6667, 0.2041], ["Si", 0.8333, 0.1667, 0.2041], ["C", 0.1667, 0.6667, 0.2169], ["C", 0.3333, 0.0, 0.2169], ["C", 0.1667, 0.1667, 0.2169], ["C", 0.3333, 0.5, 0.2169], ["C", 0.5, 0.8333, 0.2169], ["C", 0.5, 0.3333, 0.2169], ["C", 0.6667, 0.6667, 0.2169], ["C", 0.8333, 0.0, 0.2169], ["C", 0.6667, 0.1667, 0.2169], ["C", 0.8333, 0.5, 0.2169], ["C", 0.0, 0.8333, 0.2169], ["C", 0.0, 0.3333, 0.2169], ["H", 0.1667, 0.6667, 0.2385], ["H", 0.3333, 0.0, 0.2385], ["H", 0.1667, 0.1667, 0.2385], ["H", 0.3333, 0.5, 0.2385], ["H", 0.5, 0.8333, 0.2385], ["H", 0.5, 0.3333, 0.2385], ["H", 0.6667, 0.6667, 0.2385], ["H", 0.8333, 0.0, 0.2385], ["H", 0.6667, 0.1667, 0.2385], ["H", 0.8333, 0.5, 0.2385], ["H", 0.0, 0.8333, 0.2385], ["H", 0.0, 0.3333, 0.2385], ["O", 0.6481, 0.3084, 0.9675], ["O", 0.1661, 0.6754, 0.9184], ["O", 0.832, 0.625, 0.7505], ["Nb", 0.8989, 0.7205, 0.7159], ["Nb", 0.0002, 0.34, 0.6105], ["Nb", 0.664, 0.0425, 0.6125], ["N", 0.4786, 0.8316, 0.6371], ["N", 0.6322, 0.3265, 0.7762], ["Nb", 0.5188, 0.1792, 0.9402], ["Nb", 0.0607, 0.0143, 0.6742], ["Nb", 0.3299, 0.3256, 0.6122], ["O", 0.308, 0.9515, 0.6349], ["N", 0.3465, 0.6814, 0.9647], ["O", 0.8843, 0.5073, 0.8128], ["N", 0.477, 0.4812, 0.5923], ["O", 0.8473, 0.6519, 0.8647], ["O", 0.0366, 0.353, 0.9054], ["O", 0.326, 0.6776, 0.5888], ["N", 0.3685, 0.4312, 0.6882], ["Nb", 0.1714, 0.3345, 0.6715], ["Nb", 0.0068, 0.4871, 0.9272], ["N", 0.1481, 0.4938, 0.682], ["N", 0.8474, 0.3706, 0.6912], ["Nb", 0.7282, 0.2121, 0.6701], ["Nb", 0.3828, 0.2319, 0.8452], ["Nb", 0.6616, 0.5017, 0.6205], ["O", 0.5063, 0.995, 0.588], ["N", 0.6571, 0.8328, 0.9648], ["O", 0.9923, 0.145, 0.6687], ["O", 0.8154, 0.1449, 0.9672], ["N", 0.1763, 0.1831, 0.9175], ["N", 0.3895, 0.0492, 0.7484], ["Nb", 0.2865, 0.3362, 0.7319], ["Nb", 0.7011, 0.0153, 0.939], ["Nb", 0.007, 0.0109, 0.9292], ["O", 0.6678, 0.6817, 0.6363], ["O", 0.9078, 0.8866, 0.7008], ["N", 0.0092, 0.6825, 0.6907], ["Nb", 0.2786, 0.7783, 0.6165], ["Nb", 0.6323, 0.1582, 0.8767], ["O", 0.5011, 0.0047, 0.9668], ["O", 0.0061, 0.0039, 0.9673], ["O", 0.1843, 0.8317, 0.9674], ["O", 0.1764, 0.8214, 0.5887], ["N", 0.2261, 0.1663, 0.6481], ["O", 0.6802, 0.0223, 0.6797], ["O", 0.4817, 0.3111, 0.9231], ["O", 0.5519, 0.237, 0.6805], ["O", 0.4998, 0.8376, 0.9234], ["Nb", 0.3258, 0.615, 0.7043], ["N", 0.0039, 0.4821, 0.9636], ["N", 0.889, 0.2965, 0.6415], ["O", 0.5222, 0.7218, 0.6899], ["O", 0.3431, 0.4805, 0.9183], ["O", 0.1924, 0.3849, 0.6325], ["O", 0.3702, 0.1787, 0.8093], ["Nb", 0.9743, 0.5298, 0.6683], ["N", 0.8407, 0.0134, 0.9177], ["O", 0.2369, 0.2588, 0.8615], ["N", 0.2997, 0.5204, 0.7368], ["O", 0.344, 0.1794, 0.9672], ["O", 0.8124, 0.5139, 0.6431], ["O", 0.485, 0.5073, 0.9665], ["O", 0.9801, 0.8345, 0.9161], ["Nb", 0.5109, 0.684, 0.9431], ["O", 0.6771, 0.8615, 0.589], ["O", 0.7787, 0.9757, 0.6337], ["O", 0.185, 0.3255, 0.9676], ["Nb", 0.307, 0.8181, 0.9412], ["O", 0.0819, 0.8467, 0.737], ["O", 0.3546, 0.9996, 0.9257], ["O", 0.1361, 0.6351, 0.6364], ["O", 0.6719, 0.3748, 0.5905], ["O", 0.2687, 0.2533, 0.7661], ["Nb", 0.3726, 0.1208, 0.6551], ["N", 0.8336, 0.1741, 0.5899], ["N", 0.4933, 0.3534, 0.6381], ["O", 0.4402, 0.1176, 0.865], ["O", 0.319, 0.1774, 0.5887], ["O", 0.8171, 0.6807, 0.5908], ["O", 0.9728, 0.8874, 0.6451], ["O", 0.7542, 0.3426, 0.8616], ["Nb", 0.4315, 0.2131, 0.7691], ["O", 0.6731, 0.0381, 0.8623], ["O", 0.1541, 0.3167, 0.5866], ["N", 0.9834, 0.9856, 0.5895], ["O", 0.6879, 0.5736, 0.8095], ["Nb", 0.2109, 0.3881, 0.887], ["O", 0.1436, 0.2052, 0.7078], ["Nb", 0.536, 0.405, 0.6951], ["Nb", 0.761, 0.5082, 0.8428], ["Nb", 0.6134, 0.833, 0.6592], ["O", 0.6006, 0.1414, 0.6355], ["O", 0.7048, 0.5794, 0.6997], ["Nb", 0.813, 0.6529, 0.9271], ["O", 0.543, 0.4067, 0.8497], ["O", 0.8405, 0.494, 0.9167], ["O", 0.2537, 0.5338, 0.867], ["O", 0.0018, 0.4864, 0.5885], ["O", 0.3145, 0.7844, 0.713], ["N", 0.475, 0.3373, 0.7301], ["N", 0.2538, 0.0256, 0.6882], ["Nb", 0.7724, 0.516, 0.7836], ["Nb", 0.3136, 0.3154, 0.9414], ["N", 0.8285, 0.6618, 0.9634], ["Nb", 0.8531, 0.8595, 0.6129], ["Nb", 0.2627, 0.9256, 0.7216], ["N", 0.6532, 0.1513, 0.9177], ["O", 0.6388, 0.6473, 0.9191]]}, "definitions": "The barrier for holes is the channel's valence edge less the insulator's, and that for electrons is the insulator's conduction edge less the channel's. By our own rule, the glass's valence edge passes over one filled level for every 20 anions, which in oxides usually puts it 0.2 to 0.7 eV under the highest, and with nitrogen can put it further. Its conduction edge passes over up to as many empty levels that are spread over fewer than ten atoms.", "run_times": ["r²SCAN and HSE06 on the channel's crystal (8 atoms): 8 s on 16 vCPUs (Intel Xeon).", "melt, quench and vibrations of the glass with PET-MAD, 6 runs (102 atoms): 967 to 1,585 s each on 4 vCPUs (AMD EPYC, Intel Xeon).", "r²SCAN relaxation of the glass in the DFT code, 6 runs (102 atoms): 136 to 446 s each on 16 vCPUs (AMD EPYC).", "levels of the glass in the DFT code, once with HSE06 and twice with dielectric-dependent PBE0, 6 runs (102 atoms): 248 to 392 s each on 16 vCPUs (AMD EPYC).", "melt and quench of the insulator on the channel with PET-MAD, 10 runs (277 atoms): 1,302 to 1,869 s each on 16 vCPUs (AMD EPYC).", "r²SCAN relaxation of the stack in the DFT code, 10 runs (373 atoms): 352 to 1,340 s each on 16 vCPUs (AMD EPYC, Intel Xeon)."]}